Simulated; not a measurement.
{"formula": "C16H13ClO2", "space_group": "P2_1", "property": "refractive index and optical absorption", "method": {"name": "r²SCAN+rVV10 by independent particles, moved to HSE06's gap, without excitons, local fields, phonons or spin–orbit coupling", "program": "dft", "known_error": "In our tests on three crystals of molecules or rare-gas atoms the refractive index was 6 to 9% too high, partly because their relaxed cells are denser than the measured ones."}, "notes": ["Local fields, which are strong in a molecule or a molecular ion, would lower the index most along its bonds, and can halve the birefringence, though they hardly changed a carbonate's.", "The onsets rest on HSE06's gap, which is too narrow in such crystals, and leave out excitons, which lower a real edge and so take back much of that error, or reverse it. In our two tests, that gap lay 0.3 and 0.4 eV above the measured edge of absorption.", "Coordinates of k are in the reciprocal axes of the conventional cell.", "The remaining notes are on the crystal's structure and ground state.", "In a crystal of molecules, the gap in r²SCAN+rVV10 was typically 35 to 45% narrower than by G₀W₀ in our tests."], "values": {"refractive_index_at_long_wavelengths": 1.9, "electronic_permittivity": 3.6, "refractive_index_at_589_nm": 2.02, "refractive_index_at_589_nm_by_polarisation": {"along b": 1.68, "at 8° from c": 1.97, "nearly perpendicular to the bc plane": 2.34}, "birefringence_at_long_wavelengths": 0.497, "birefringence_at_589_nm": 0.661, "abbe_number": 8.1, "onset_of_direct_absorption_at_1_per_μm_eV": 3.16, "onset_above_band_gap_eV": 0.28, "onset_of_direct_absorption_at_10_per_μm_eV": 3.17, "direct_absorption_at_589_nm_per_μm": 0, "efficiency_of_an_ideal_solar_cell_0.5_μm_thick_by_direct_absorption_percent": 2.7}, "structure": {"cell": {"a": 10.246, "b": 3.765, "c": 16.68, "beta": 107.15}, "sites": [["C", "2a", 0.0057, 0.0103, 0.2502], ["C", "2a", 0.1087, 1, 0.4063], ["C", "2a", 0.1159, 0.3663, 0.7537], ["C", "2a", 0.114, 0.0968, 0.3261], ["C", "2a", 0.1312, 0.5619, 0.0683], ["C", "2a", 0.2153, 0.2716, 0.8346], ["C", "2a", 0.2186, 0.0763, 0.4752], ["C", "2a", 0.2305, 0.271, 0.3184], ["C", "2a", 0.3348, 0.2488, 0.4681], ["C", "2a", 0.3395, 0.3446, 0.3886], ["C", "2a", 0.3592, 0.2257, 0.8367], ["C", "2a", 0.3613, 0.6917, 0.1461], ["C", "2a", 0.4104, 0.3483, 0.7724], ["C", "2a", 0.4106, 0.5551, 0.0826], ["C", "2a", 0.4509, 0.0756, 0.9079], ["C", "2a", 0.4519, 0.8315, 0.2192], ["H", "2a", 0.027, 0.0673, 0.1913], ["H", "2a", 0.0219, 0.8583, 0.415], ["H", "2a", 0.0314, 0.6076, 0.0772], ["H", "2a", 0.1435, 0.3144, 0.6969], ["H", "2a", 0.1395, 0.6965, 0.012], ["H", "2a", 0.1488, 0.2785, 0.0626], ["H", "2a", 0.234, 0.3497, 0.2566], ["H", "2a", 0.3434, 0.4695, 0.7165], ["H", "2a", 0.3419, 0.4386, 0.0265], ["H", "2a", 0.4185, 0.3091, 0.5235], ["H", "2a", 0.4292, 0.4776, 0.3812], ["H", "2a", 0.4111, 0.9752, 0.9569], ["H", "2a", 0.4111, 0.9346, 0.2675], ["O", "2a", 0.1795, 0.234, 0.8986], ["O", "2a", 0.2278, 0.7025, 0.1421], ["Cl", "2a", 0.2139, 0.9402, 0.5742]], "relaxed_in": "r²SCAN+rVV10", "starting_structure": "a measured one from the Crystallography Open Database"}, "ground_state": {"method": "r²SCAN+rVV10", "program": "dft", "energy_above_hull_meV_per_atom": 221, "magnetic_order": "none"}, "notes_on_the_results": {"notes": ["Every transition is moved up by 0.72 eV, which makes the least direct gap 3.16 eV, as in HSE06. The band gap in HSE06 is 2.88 eV, and without phonons nothing is absorbed between the two.", "The transition across r²SCAN+rVV10's least direct gap, at the zone-boundary point k = (0, 0, 0.5), is weak: its Kane energy 2|p|²/m is 0.68 eV, as a mean over polarisations. Several states lie at each end, and the Kane energy is summed over those at one end. The first transition at that point whose mean Kane energy is 1 eV or more lies 0.47 eV higher. But absorption is strong just above that gap, so the transition across the least direct gap doesn't describe the edge.", "Some polarisation reaches 1 per μm at 3.16 eV, and at 3.44 eV all of them do, a spread of 0.28 eV. The first polarisation lies nearly perpendicular to the bc plane and the last at 4° from c, 90° apart.", "Up to 10 eV, the mean ε₂, smoothed by 0.1 eV, has 6 peaks, of which the lowest in energy and the most prominent are 5.5 at 3.6 eV, 3.3 at 4.0 eV, 4.1 at 5.7 eV and 2.2 at 7.0 eV.", "Sunlight (AM1.5G) offers 2.6 mA/cm² above the band gap of 2.88 eV, of which a film 500 nm thick on a mirror, with no reflection at its front, absorbs 1.2 by direct transitions. With only the radiative loss of a perfect absorber with that gap, a film's efficiency would be 2.7%.", "The remaining notes are on the crystal's structure and ground state.", "Its volume ends 5% smaller than in the measured structure from which it began. The calculation leaves out thermal and zero-point expansion."]}, "run_times": {"this_property": ["HSE06 single point with band energies (64 atoms, 18 k-points, bands at 7 k-points): 56 s on 32 vCPUs (Intel Xeon).", "r²SCAN+rVV10 single point with independent-particle optics (64 atoms, 30 k-points, 247 bands, k·p interpolation between the k-points): 37 s on 16 vCPUs (AMD EPYC).", "r²SCAN+rVV10 single point with independent-particle optics (64 atoms, 30 k-points, 1 k-point for the optics, 82 empty bands): 56 s on 16 vCPUs (Intel Xeon).", "Together these used 55 vCPU-minutes."]}}